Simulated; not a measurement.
{"formula": "Sr2InTaO6", "space_group": "I4/m", "property": "point defect", "of": {"defect": "Mg on In's site"}, "method": {"name": "HSE06 supercell at one k-point, with the atoms held where r²SCAN left them after a search in PBEsol, and corrected for its size", "program": "VASP 6.6.1, with our DFT code for the band gap and the permittivities, and pydefect 0.10.1 for the correction", "known_error": "Only two deep acceptors' levels were checked, which were 0.06 and 0.13 eV deeper than measured; it binds localised holes less deeply than our study in r²SCAN, by up to 2 eV in the widest gaps."}, "notes": ["Charges from +3 to −1 were calculated, in a supercell of 60 atoms whose images lie 9.9 Å apart. There, at one mean-value k-point, away from Γ, VASP relaxed 15 defect structures with PBEsol, and then, with r²SCAN, the best at each charge that the defect held. A relaxation stops, often at its first step in the second functional, once it is predicted to gain under 4 meV more in the first or 8 meV in the second, and that gain is counted. One that runs out of steps may have up to 50 meV left. The size correction (after Kumagai and Oba) uses a static permittivity of 20 to 28 by axis.", "This Mg has no valence electron left to give once the defect's charge is −1, so at +1 the further holes are on the host's atoms. Only the nearest neighbours are listed, so longer bonds may be left out.", "In such a compound of Ta, HSE06's gap may be too wide as well as too narrow, and the levels' depths err with it.", "The remaining notes are on the crystal's structure and ground state.", "A real form can lie above another if it is made at high pressure or temperature. DFT can also misrank two forms, as r²SCAN puts rutile above anatase, and hcp Co above bcc.", "In a wide-gap oxide of Ti, V, Nb, Ta, Mo or W, the gap in r²SCAN is typically 0 to 15% below the measured edge of absorption, by our tests."], "caution": "Some of these results are doubtful; see the notes after them.", "structure": {"cell": {"a": 5.707, "c": 8.248}, "sites": [["Sr", "4d", 0, 0.5, 0.25], ["In", "2a", 0, 0, 0], ["Ta", "2b", 0, 0, 0.5], ["O", "4e", 0, 0, 0.2596], ["O", "8h", 0.2063, 0.3144, 0]], "relaxed_in": "r²SCAN", "starting_structure": "a calculated one from the Materials Project"}, "values": {"host_band_gap_eV": 5.9, "stable_charges": [1, -1], "transition_levels": [{"charges": "+1/-1", "above_valence_band_eV": 0.91, "below_conduction_band_eV": 4.99}]}, "ground_state": {"method": "r²SCAN", "program": "our DFT code", "energy_above_hull_meV_per_atom": 7, "magnetic_order": "none"}, "notes_on_the_results": {"notes": ["The perfect crystal gains by a distortion that a defect or a carrier set off in another calculation, so it is probably unstable at 0 K, and these numbers are for the undistorted form.", "VASP then ran HSE06 on three of the defect's structures and on the perfect cell, with the atoms held. Those are the states that were stable in r²SCAN or might become so, and the hybrid hasn't tested any other charge. The valence-band top is the perfect cell's highest level, moved by r²SCAN's step from its k-point to the true top, and the gap of 5.9 eV is HSE06's by our DFT code. These values leave out spin–orbit coupling, which narrows the ground state's gap by 0.04 eV.", "As the Fermi level rises through the gap, the defect's charge goes from +1 to −1. (+1/−1) lies 0.91 eV above the valence-band top and 4.99 eV below the conduction-band bottom. It takes more than one electron at once (negative U), and there the charge 0 lies 0.22 eV higher.", "Counting from the valence-band top, the study from r²SCAN's energies, in the same gap, has (+1/0) unsettled at 0.64 eV; (0/−1) at 1.01 eV. That study's energy at a charge of 0 isn't plain r²SCAN's, whose self-interaction tends to spread a carrier. The trapped hole's energy is taken from its orbital, as calculated in the same structure without that carrier.", "At a charge of −1, it has 6 O at 2.10 to 2.12 Å, where In had 6 O at 2.14 Å. At a charge of +1, it has 6 O at 1.96 to 2.17 Å, where In had 6 O at 2.14 Å, and one O atom has moved 1.0 Å off its site, and two O have formed a bond of 1.54 Å.", "At a charge of +1, HSE06 leaves a force of 1.0 eV/Å, net of any in the perfect cell, on an atom, so that state might gain up to some tenths of an eV by relaxing. With self-interaction taken out, the study in r²SCAN traps a hole 1.01 eV from the valence-band top, at a charge of 0. Methods can differ by half an eV or more on such a carrier, even on one structure.", "The remaining notes are on the crystal's structure and ground state.", "The crystal lies 7 meV per atom above another structure of this formula, a measured one (COD 1544359) in space group P2_1/c."]}, "run_times": {"this_property": ["Our DFT code, HSE06 single point with band energies (10 atoms, 4×4×4 k-mesh, bands at 3 k-points): 43 s on 16 vCPUs (AMD EPYC).", "Our DFT code, r²SCAN single point with band energies (10 atoms, 5×5×5 k-mesh, bands at 4 k-points): 7 s on 4 vCPUs (AMD EPYC).", "Our DFT code, r²SCAN DFPT Γ-point phonons, permittivity and Born charges with their ground state (10 atoms, 4×4×4 k-mesh, further k-points of its own for the field's response): 16 s on 16 vCPUs (AMD EPYC).", "pydefect, finite-size charge corrections, 25 runs: 2 to 3 s each on 4 vCPUs, summing to 72 s.", "Its runs, timed or not, include those on the perfect crystal, and the semilocal search for the defect's structures."]}}